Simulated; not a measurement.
{"title": "A matched pair for the selective deposition of HfO₂: HfCp(NMe₂)₃, with aniline as the inhibitor, on W(110) and on Si₃N₄", "precursor": "HfCp(NMe₂)₃ [(cyclopentadienyl)tris(dimethylamido)hafnium]", "inhibitor": "aniline", "co-reactant": "H₂O [water]", "series": ["Selective deposition: each precursor, after aniline, on two surfaces. The first is bare W(110), and the second is amorphous Si₃N₄ with 4.3 NH₂ and 4.3 NH per nm²", "Selective deposition: HfCp(NMe₂)₃ [(cyclopentadienyl)tris(dimethylamido)hafnium], after each inhibitor, on two surfaces. The first is bare W(110), and the second is amorphous Si₃N₄ with 4.3 NH₂ and 4.3 NH per nm²"], "method": "Plane-wave PAW DFT, on periodic slabs. Learned potentials quenched any glass and proposed the poses and paths, and r²SCAN+rVV10 refined the lowest, so it gives the structures, bond lengths and charges. The other functionals' energies are single points on those structures, with hybrids only where the slab has a gap. A lower pose or path may exist, and only a few sorts of first reaction were searched. On a layer those were up to three sorts at what is left of the surface, and one attack on the inhibitor.", "known_errors": "Such calculations failed our test of whether they predict a measured selectivity. A kinetic rule, which we fixed beforehand, turned their energies into a call of growth on one surface, on the other, or with no selectivity. It was right for 22 of 50 published cases (44%), where always saying “no selectivity” is right for 25. Of the 25 selective cases it got 6 and had 3 backwards, and it called 9 of the other 25 selective. Where all the functionals agreed it was right for 19 of 38. On 24 further cases it got 11, as does that same guess. This tests the slabs, the energies and that rule together, and says nothing of any one energy's accuracy. The simpler comparisons of rates that are given here weren't tested themselves, and neither they nor the methods' agreement should be read as a forecast of whether or where a film grows. Each surface is one small, ideal patch, which is taken to stay as it is. A rate is that of the most reactive site that was found, however scarce, so a face with few such sites can seem as reactive as one with many. Steps, grain boundaries, dirt, later reactions, the precursor's decomposition in the gas and the growth of nuclei are left out, so a ratio of first steps' rates isn't a film's selectivity. This method's transition states missed our check against measurements: r²SCAN+rVV10 put 18 of 19, mostly of small molecules on silicon and metals, lower against the gas than experiments do, and was off by 0.38 eV on average (76% of their mean size, or 3.7 decades in a rate at 250 °C), and rev-vdW-DF2 by 0.30 eV (59%). A second check judged r²SCAN+rVV10's mean errors by pass marks that we fixed beforehand. Its measurements are mostly of small molecules, and its desorptions mostly of weakly bound ones, near 200 K. The 55 free-energy barriers to desorption from metals were 22% off, mostly too high, which passes, but is no better than guessing one value for all (rev-vdW-DF2 was 30% off, mostly too low, and misses). Without Au and Ag r²SCAN+rVV10's error is 32%, which would miss. The 31 on bare oxides and graphite were 18% off, which passes (rev-vdW-DF2 was 29% off, and misses). The 20 prefactors of desorption were 1.5 decades off, mostly too high, which only just passes, but is no better than guessing one value for all. The 16 free-energy barriers to a first reaction on metals were 26% off, mostly too low, which misses (rev-vdW-DF2 was 26% off, mostly too low, and misses). The 14 free-energy barriers to a layer's decomposition on metals were 51% off, mostly too high, which misses, and is no better than guessing one value for all (rev-vdW-DF2 was 50% off, and misses). The worst was four times too high, in a perfect layer that left its fragments no free site, and 3 more layers gave no value. The 10 chances that a precursor reacts at a collision were 4.2 decades off, too high in 8, which misses, and is no better than guessing one value for all (rev-vdW-DF2 was 4.0 decades off, too high in 8, and misses). About half of those references are our estimates from the dose that saturates a face, whereas the calculation is for its best site. The 12 chances that H₂ or CH₄ reacts at a collision with a metal were 1.6 decades off, too high in 12, which passes (rev-vdW-DF2 was 1.0 decades off, too high in 10, and passes). The 43 full layers' densities were 27% off, which misses. On metals the outcome was right for 42 of 43 molecules that react on heating, and 18 of 27 that leave whole, which misses. Another 5 of its slowest cases hadn't ended. No rate was checked for a precursor of Mo, Ru or Hf, on a native oxide, or for any precursor on a layer. The Si₃N₄ slab isn't in its lowest form. The values here count from the slab as it was prepared, unless they say otherwise.", "definitions": "Energies are electronic ones, in eV, with no zero-point term. A binding energy, a top and a reaction energy count from the surface and the molecule apart, and are negative where they lie lower. A reaction's top is its highest saddle, or what stands in for one, and its products may lie higher still. Its barrier is that top above the whole molecule's bound state, as it's given. No barrier was searched between that state and the gas or a path's start, so the desorption barrier is taken as the binding's size. A reaction's values are those of the site where its path was followed, and its product may lie lower at another. A table of the fastest reaction's rates takes each method's own fastest at each temperature. But on a layer each reaction's way in from the gas was followed too, and gives the top where it's the harder step. A layer's loss counts from the intact layer, with any co-reactant apart. It's that of one of the better-held molecules, so a weaker one may go sooner, and the last ones later. A method that has no value for it is given r²SCAN+rVV10's in the fates. Those and the uptakes are a freshly dosed layer's, before any co-reactant. A star marks what is bound to the surface, and ·H a molecule or ligand that has taken up a hydrogen.", "rates": {"about": "Rates are by transition-state theory, from each named method's energies on r²SCAN+rVV10's structures, with a value for each temperature. The spread is the range of the methods' logarithms. rev-vdW-DF2 and optB88-vdW are close kin, so their agreement shows little. Gases are ideal, with their translation, rigid rotation, symmetry number and spin. Calculated vibrations are r²SCAN+rVV10's harmonic ones, of the whole molecule and of the surface's light atoms that it engages. A small imaginary one counts as real, and any under 50 cm⁻¹ is raised to that. Estimated vibrations come from a rule of ours, which turns a gas's rigid motions into soft vibrations and is fitted to calculated ones, so their prefactors are only typical ones. On 919 calculated states, most of them outside that fit, it misses the free energy's thermal part by 12% on average (about 13-fold in a rate at 280 °C), and by far more with bulky ligands, so it's shifted to match a like calculated state where there is one. For a bulky precursor that is bonded or reacting on an insulator's layer, that shift instead comes from fits of ours to how tightly its structure is held, made on about 4,000 calculated states. With each face left out in turn, they miss those states' thermal part by 5% on average (about threefold in a rate at 250 °C). They're less sure in the most crowded states, and at a top that is no saddle. On a conductor's layer the same fits are used, and are less sure, since they were made on insulators. They're corrected there by half of their mean miss on the clean face, for that precursor or else for others. Every site is taken to cover 0.2 nm², to match the calculated one, to ignore its neighbours and to trap each molecule that strikes it while it's empty. Desorption follows from that by detailed balance. “At once” marks a constant over kT/h, about 10¹³ s⁻¹, where this theory fails and no spread is given. A reaction's rate is how fast an unreacted site is converted for good, if that were its only reaction. A product can fall back until its by-product leaves, or until a further step uses it up, which is assumed to take a second. Only the time that a site spends unreacted is counted, so a rate can exceed that step's. A layer's group that leaves as a molecule counts as lost only once it's in the gas. An H atom that splits off an arriving molecule on a metal is assumed not to return. The rate includes the wait for a molecule, so it can't exceed the collisions, and methods that all reach that limit may still differ on the barrier. Tunnelling, other conformers and a weakly bound molecule's free gliding are left out, so the spread isn't the whole error. These are single steps on an ideal face, and not rates of growth.", "celsius": [150, 250, 350], "pressures_Pa": {"precursor": 10, "inhibitor": 100, "co-reactant": 100}}, "surfaces": {"W(110)": {"is": "bare W(110)", "work_function_eV": {"r²SCAN+rVV10": 4.99}}, "Si₃N₄": {"is": "amorphous Si₃N₄ with 4.3 NH₂ and 4.3 NH per nm²", "note": "This is one patch of 1.2 nm² of one glass, whose sites differ from each other and from other patches'. Its top has tetrahedra that share an edge, which may be unusually reactive.", "slab's_band_edges_from_the_vacuum_eV": {"r²SCAN+rVV10": {"highest_filled": -4.53, "lowest_empty": -0.76}, "HSE06-D3(BJ)": {"highest_filled": -5.15, "lowest_empty": -0.75}}}}, "precursor_on_the_clean_surfaces": {"W(110)": {"cell": "1.13 nm², 64 atoms before the gas, 3×3 k-points and 510 eV", "doubts": ["Some of these results are doubtful; see the notes after them."], "whole_molecule": {"held_by": "3 bonds between its Hf and the face's W, 7 bonds between its C and the face's W and 2 bonds between its N and the face's W", "shortest_distances_Å": {"its Hf to the face's W": 2.91, "its C to the face's W": 2.22, "its N to the face's W": 2.3}, "its_most_stretched_bond": "Hf–C, by 90%", "bader_charge_of_the_bound_molecule_e": -1.34, "binding_energy_eV": {"r²SCAN+rVV10": -4.46, "rev-vdW-DF2": -3.85, "optB88-vdW": -3.6, "spread": "0.86 eV (19%)"}, "vibrations": "calculated", "desorption": {"log10_prefactor_per_second_at_250_C": 22.3, "log10_rate_constant_per_second": {"r²SCAN+rVV10": [-31.5, -21.2, -14.2], "rev-vdW-DF2": [-24.2, -15.3, -9.3], "optB88-vdW": [-21.2, -12.9, -7.2], "spread": [10.3, 8.3, 7.0]}}}, "fastest_reaction_by_r²SCAN+rVV10_at_250_C": {"equation": "HfCp(NMe₂)₃ → C₁₁H₂₂HfN₃* + H*, by C–H scission", "doubts": ["Its top is the highest structure on the lowest way through all that DFT's search calculated, and may be no true saddle.", "Some of these results are doubtful; see the notes after them."], "sort": "scission of one of its C–H bonds", "lengths_at_its_top_Å": {"C–H, parting": 1.48}, "bader_charge_of_the_gas's_atoms_at_its_end_e": -2.16, "barrier_eV": {"r²SCAN+rVV10": 0.51, "rev-vdW-DF2": 0.52, "optB88-vdW": 0.62, "spread": "0.11 eV (22%)"}, "vibrations": "calculated", "log10_prefactor_per_second_at_250_C": 12.9, "notes_on_the_results": {"doubts": ["An approximate top stands in for its transition state, so its rate is rough.", "On its path the molecule comes near its periodic image, so the values include that contact."]}}, "log10_rate_of_the_fastest_reaction_per_site_per_second": {"r²SCAN+rVV10": [4.1, 4.1, 4.0], "rev-vdW-DF2": [4.1, 4.1, 4.0], "optB88-vdW": [4.1, 4.1, 4.0], "spread": [0.0, 0.0, 0.0]}, "other_reactions": [{"equation": "HfCp(NMe₂)₃ → Hf(C₅H₅)(NMe₂)₂* + NMe₂*", "doubts": ["Some of these results are doubtful; see the notes after them."], "notes_on_the_results": {"doubts": ["On its path the molecule comes near its periodic image, so the values include that contact.", "Its reaction energy is that of a lower form of the product, to which no way was calculated."]}}, {"equation": "HfCp(NMe₂)₃ → Hf(NMe₂)₃* + C₅H₅*", "no_result": "DFT followed it, but its top, its product or its rate was unsound, so its values are left out. As calculated it wasn't clearly faster than those that are given, though it might be."}], "notes_on_the_results": {"doubts": ["The bound molecule comes within 2.2 Å of its periodic image, so its energy includes that contact.", "The bound molecule has a bond far longer than in the gas (Hf–C, by 90%), so it's only loosely called whole. Its binding, and the barriers that count from it, are those of a molecule that has already opened or partly come apart."]}}, "Si₃N₄": {"cell": "1.16 nm², 105 atoms before the gas, 1×1 k-points and 510 eV", "doubts": ["Some of these results are doubtful; see the notes after them."], "whole_molecule": {"held_by": "1 hydrogen bond between its N and the face's H", "shortest_distances_Å": {"its N to the face's H": 2.15}, "bader_charge_of_the_bound_molecule_e": 0.0, "binding_energy_eV": {"r²SCAN+rVV10": -1.09, "rev-vdW-DF2": -0.96, "optB88-vdW": -1.28, "HSE06-D3(BJ)": -1.22, "ωB97M-V": -1.21, "spread": "0.32 eV (29%)"}, "vibrations": "calculated", "desorption": {"log10_prefactor_per_second_at_250_C": 19.2, "log10_rate_constant_per_second": {"r²SCAN+rVV10": [7.5, 9.8, 11.3], "rev-vdW-DF2": [9.1, 11.1, 12.3], "optB88-vdW": [5.3, 8.0, 9.8], "HSE06-D3(BJ)": [6.1, 8.6, 10.3], "ωB97M-V": [6.1, 8.6, 10.3], "spread": [3.8, 3.1, 2.5]}}}, "fastest_reaction_by_r²SCAN+rVV10_at_250_C": {"equation": "N–H* + HfCp(NMe₂)₃ → N–Hf(C₅H₅)(NMe₂)₂* + HNMe₂", "sort": "exchange of its NMe₂ with the face's N–H", "lengths_at_its_top_Å": {"N–H, parting": 1.25, "H–N, forming": 1.35, "Hf–N, forming": 2.56}, "barrier_eV": {"r²SCAN+rVV10": 0.61, "rev-vdW-DF2": 0.66, "optB88-vdW": 0.67, "HSE06-D3(BJ)": 0.62, "ωB97M-V": 0.67, "spread": "0.06 eV (10%)"}, "reaction_energy_with_the_by_product_in_the_gas_eV": {"r²SCAN+rVV10": -0.83, "rev-vdW-DF2": -0.72, "optB88-vdW": -0.96, "HSE06-D3(BJ)": -1.06, "ωB97M-V": -1.0, "spread": "0.34 eV (41%)"}, "desorption_barrier_of_the_by_product_eV": {"r²SCAN+rVV10": 0.34, "rev-vdW-DF2": 0.2, "optB88-vdW": 0.33, "HSE06-D3(BJ)": 0.26, "ωB97M-V": 0.4, "spread": "0.20 eV (59%)"}, "vibrations": "calculated", "log10_prefactor_per_second_at_250_C": 11.1}, "log10_rate_of_the_fastest_reaction_per_site_per_second": {"r²SCAN+rVV10": [1.5, 0.4, -0.4], "rev-vdW-DF2": [-0.6, -1.3, -1.8], "optB88-vdW": [3.0, 1.6, 0.7], "HSE06-D3(BJ)": [2.8, 1.5, 0.6], "ωB97M-V": [2.2, 1.0, 0.2], "spread": [3.6, 2.9, 2.5]}, "other_reactions": [{"equation": "N–H* + HfCp(NMe₂)₃ → N–Hf(NMe₂)₃* + CpH", "doubts": ["Some of these results are doubtful; see the notes after them."], "r²SCAN+rVV10": {"reaction_energy_with_the_by_product_in_the_gas_eV": -0.12}, "notes_on_the_results": {"doubts": ["On its path the molecule comes near its periodic image, so the values include that contact."]}}, {"equation": "HfCp(NMe₂)₃ → HfC₁₁H₂₃N₃*, with new covalent bonds", "no_result": "DFT followed it, but its top, its product or its rate was unsound, so its values are left out. As calculated it wasn't clearly faster than those that are given, though it might be."}], "notes_on_the_results": {"doubts": ["The search for poses also met a reacted state at about -1.5 eV in r²SCAN+rVV10, below the bound molecule and every product on the surface that is given. No path to it is given, so the molecule may be held more firmly than these values and rates suggest."]}}}, "inhibitor_on_the_clean_surfaces": {"W(110)": {"cell": "1.13 nm², 64 atoms before the gas, 3×3 k-points and 510 eV", "whole_molecule": {"held_by": "10 bonds between its C and the face's W and 1 bond between its N and the face's W", "shortest_distances_Å": {"its C to the face's W": 2.19, "its N to the face's W": 2.28}, "its_most_stretched_bond": "C–C, by 6%", "bader_charge_of_the_bound_molecule_e": -1.12, "binding_energy_eV": {"r²SCAN+rVV10": -3.68, "rev-vdW-DF2": -3.2, "optB88-vdW": -2.91, "spread": "0.77 eV (21%)"}, "vibrations": "calculated", "desorption": {"log10_prefactor_per_second_at_250_C": 19.5, "log10_rate_constant_per_second": {"r²SCAN+rVV10": [-24.6, -16.1, -10.4], "rev-vdW-DF2": [-18.8, -11.5, -6.5], "optB88-vdW": [-15.3, -8.7, -4.2], "spread": [9.3, 7.4, 6.2]}}}, "fastest_reaction_by_r²SCAN+rVV10_at_250_C": {"equation": "aniline → NHPh* + H*, by N–H scission", "doubts": ["Some of these results are doubtful; see the notes after them."], "sort": "scission of its N–H bond", "lengths_at_its_top_Å": {"N–H, parting": 1.38}, "bader_charge_of_the_gas's_atoms_at_its_end_e": -1.82, "barrier_eV": {"r²SCAN+rVV10": 0.92, "rev-vdW-DF2": 0.89, "optB88-vdW": 0.91, "spread": "0.03 eV (3%)"}, "top_eV": {"r²SCAN+rVV10": -2.77, "rev-vdW-DF2": -2.31, "optB88-vdW": -2.0, "spread": "0.77 eV (28%)"}, "vibrations": "calculated", "log10_prefactor_per_second_at_250_C": 13.5, "notes_on_the_results": {"doubts": ["By r²SCAN+rVV10 at 250 °C its H could return within a second, so its rate holds only if that H is carried off.", "Its reaction energy is that of a lower form of the product, to which no way was calculated."]}}, "log10_rate_of_the_fastest_reaction_per_site_per_second": {"r²SCAN+rVV10": [4.4, 5.3, 5.3], "rev-vdW-DF2": [4.8, 5.3, 5.3], "optB88-vdW": [4.5, 5.3, 5.3], "spread": [0.4, 0.0, 0.0]}, "other_reactions": [{"equation": "aniline → C₆H₆N* + H*, by C–H scission"}]}, "Si₃N₄": {"cell": "1.16 nm², 105 atoms before the gas, 1×1 k-points and 510 eV", "whole_molecule": {"held_by": "1 hydrogen bond between its H and the face's N", "shortest_distances_Å": {"its H to the face's N": 2.11}, "bader_charge_of_the_bound_molecule_e": -0.02, "binding_energy_eV": {"r²SCAN+rVV10": -0.89, "rev-vdW-DF2": -0.82, "optB88-vdW": -0.97, "HSE06-D3(BJ)": -0.98, "ωB97M-V": -0.91, "spread": "0.16 eV (18%)"}, "vibrations": "calculated", "desorption": {"log10_prefactor_per_second_at_250_C": 17.1, "log10_rate_constant_per_second": {"r²SCAN+rVV10": [7.8, 9.6, 10.8], "rev-vdW-DF2": [8.7, 10.3, 11.4], "optB88-vdW": [6.8, 8.8, 10.1], "HSE06-D3(BJ)": [6.8, 8.8, 10.1], "ωB97M-V": [7.6, 9.4, 10.7], "spread": [1.9, 1.5, 1.3]}}}, "fastest_reaction_by_r²SCAN+rVV10_at_250_C": {"equation": "aniline → NHPh* + H*, by N–H scission, opening one of the face's Si–N bonds", "sort": "scission of its N–H bond", "lengths_at_its_top_Å": {"N–H, parting": 1.36, "N–Si, parting": 1.89, "H–N, forming": 1.26, "N–Si, forming": 2.05}, "bader_charge_of_the_gas's_atoms_at_its_end_e": -0.46, "barrier_eV": {"r²SCAN+rVV10": 1.58, "rev-vdW-DF2": 1.53, "optB88-vdW": 1.59, "HSE06-D3(BJ)": 1.59, "ωB97M-V": 1.71, "spread": "0.18 eV (11%)"}, "top_eV": {"r²SCAN+rVV10": 0.69, "rev-vdW-DF2": 0.71, "optB88-vdW": 0.62, "HSE06-D3(BJ)": 0.61, "ωB97M-V": 0.8, "spread": "0.19 eV (28%)"}, "vibrations": "calculated", "log10_prefactor_per_second_at_250_C": 11.9}, "log10_rate_of_the_fastest_reaction_per_site_per_second": {"r²SCAN+rVV10": [-8.0, -6.9, -7.6], "rev-vdW-DF2": [-8.3, -7.6, -8.0], "optB88-vdW": [-7.1, -6.1, -6.9], "HSE06-D3(BJ)": [-7.1, -6.0, -6.8], "ωB97M-V": [-9.3, -7.6, -7.5], "spread": [2.2, 1.6, 1.2]}, "other_reactions": [{"equation": "NH₂* + aniline → NHPh* + NH₃", "r²SCAN+rVV10": {"reaction_energy_with_the_by_product_in_the_gas_eV": -0.27}}]}}, "inhibitor_layers": {"W(110)": {"form": "a layer of C₆H₆N from aniline, held by N–W and C–W bonds (aniline → C₆H₆N* + ½ H₂)", "molecules_in_the_cell": 4, "molecules_per_nm2": 2.7, "height_Å": 3.5, "bonds_to_the_face": {"N–W": {"for_each_molecule": 2.0, "mean_Å": 2.21}, "C–W": {"for_each_molecule": 6.0, "mean_Å": 2.4}}, "share_of_the_face_hidden_from_above": 0.9, "widest_opening_from_above_Å": 1.9, "widest_opening_with_one_missing_Å": 4.2, "energy_of_adding_the_first_eV": {"r²SCAN+rVV10": -3.16, "rev-vdW-DF2": -2.84, "optB88-vdW": -2.62, "spread": "0.54 eV (17%)"}, "loss_by_H₂O": {"equation": "C₆H₆N* + H₂O → aniline + OH*", "doubts": ["Some of these results are doubtful; see the notes after them."], "note": "In r²SCAN+rVV10 its top is crossed far faster than this, and the rate is set by the escape of what leaves.", "vibrations": "calculated", "notes_on_the_results": {"doubts": ["The layer is crowded, in that its weakest molecule gains 1.6 eV less than a lone one in r²SCAN+rVV10. Any one molecule's loss can relieve that, so a fast loss may only thin the layer."]}}}, "Si₃N₄": {"no_layer": "No layer was built, since by r²SCAN+rVV10 the whole molecule leaves within a second even at 100 °C, and no reaction that was found would leave a lasting product within an hour at 1 kPa and up to 400 °C."}}, "precursor_on_a_full_layer": {"W(110)": {"cell": "1.48 nm², with 136 atoms in the slab and its layer, 2×2 k-points and a cutoff of 510 eV", "not_searched": ["The clean face's reaction HfCp(NMe₂)₃ → Hf(NMe₂)₃* + C₅H₅* wasn't searched here."], "whole_molecule": {"held_by": "no bond or hydrogen bond, going by distances", "shortest_distances_Å": {"its H to an inhibitor's H": 2.05}, "height_of_its_Hf_above_the_undisturbed_layer's_highest_heavy_atom_Å": 1.7, "bader_charge_of_the_bound_molecule_e": -0.01, "binding_energy_eV": {"r²SCAN+rVV10": -0.97, "rev-vdW-DF2": -0.82, "optB88-vdW": -1.12, "spread": "0.30 eV (31%)"}, "vibrations": "estimated", "desorption": {"log10_prefactor_per_second_at_250_C": 19.1, "log10_rate_constant_per_second": {"r²SCAN+rVV10": [8.9, 10.9, 12.2], "rev-vdW-DF2": [10.6, 12.3, "at once"], "optB88-vdW": [7.1, 9.4, 11.0], "spread": [3.5, 2.9, null]}}}, "fastest_reaction_by_r²SCAN+rVV10_at_250_C": {"equation": "HfCp(NMe₂)₃ → C₁₁H₂₂HfN₃* + H*, by C–H scission", "doubts": ["Some of these results are doubtful; see the notes after them."], "sort": "scission of one of its C–H bonds", "lengths_at_its_top_Å": {"C–H, parting": 1.79}, "barrier_eV": {"r²SCAN+rVV10": 1.24, "rev-vdW-DF2": 1.3, "optB88-vdW": 1.39, "spread": "0.15 eV (12%)"}, "top_eV": {"r²SCAN+rVV10": 0.27, "rev-vdW-DF2": 0.48, "optB88-vdW": 0.27, "spread": "0.21 eV (78%)"}, "reaction_energy_eV": {"r²SCAN+rVV10": -0.18, "rev-vdW-DF2": 0.05, "optB88-vdW": -0.15, "spread": "0.23 eV (128%)"}, "vibrations": "estimated", "log10_prefactor_per_second_at_250_C": 11.6, "notes_on_the_results": {"doubts": ["By r²SCAN+rVV10 at 250 °C its H could return within a second, so its rate holds only if that H is carried off.", "Its product has a HfC₁₁H₂₂N₃ with no bond to the face or the layer. Whether that would stay wasn't calculated."]}}, "log10_rate_of_the_fastest_reaction_per_site_per_second": {"r²SCAN+rVV10": [-5.5, -5.2, -5.0], "rev-vdW-DF2": [-8.0, -7.2, -6.6], "optB88-vdW": [-5.5, -5.2, -4.9], "spread": [2.5, 2.0, 1.7]}, "other_reactions": [{"equation": "[C₆H₅N]H* + HfCp(NMe₂)₃ → [C₆H₅N]Hf(C₅H₅)(NMe₂)₂* + HNMe₂, where the inhibitor's group is in square brackets", "r²SCAN+rVV10": {"top_eV": 0.77, "reaction_energy_with_the_by_product_in_the_gas_eV": -0.18}}]}}, "precursor_on_a_layer_with_one_molecule_missing": {"W(110)": {"cell": "1.48 nm², with 123 atoms in the slab and its layer, 2×2 k-points and a cutoff of 510 eV", "not_searched": ["No further reaction was searched, since in the learned potential the precursor reacts freely with the face itself."], "whole_molecule": {"held_by": "no bond or hydrogen bond, going by distances", "shortest_distances_Å": {"its C to an inhibitor's H": 2.27}, "height_of_its_Hf_above_the_undisturbed_layer's_highest_heavy_atom_Å": 3.3, "bader_charge_of_the_bound_molecule_e": -0.05, "binding_energy_eV": {"r²SCAN+rVV10": -1.18, "rev-vdW-DF2": -1.01, "optB88-vdW": -1.27, "spread": "0.26 eV (22%)"}, "vibrations": "estimated", "desorption": {"log10_prefactor_per_second_at_250_C": 19.1, "log10_rate_constant_per_second": {"r²SCAN+rVV10": [6.4, 8.9, 10.5], "rev-vdW-DF2": [8.4, 10.4, 11.8], "optB88-vdW": [5.3, 7.9, 9.7], "spread": [3.1, 2.5, 2.1]}}}, "fastest_reaction_by_r²SCAN+rVV10_at_250_C": {"equation": "HfCp(NMe₂)₃ → C₁₁H₂₂HfN₃* + H*, by C–H scission", "doubts": ["Some of these results are doubtful; see the notes after them."], "sort": "scission of one of its C–H bonds", "lengths_at_its_top_Å": {"C–H, parting": 1.51}, "barrier_eV": {"r²SCAN+rVV10": 0.13, "rev-vdW-DF2": 0.31, "optB88-vdW": 0.52, "spread": "0.39 eV (300%)"}, "top_eV": {"r²SCAN+rVV10": -1.05, "rev-vdW-DF2": -0.71, "optB88-vdW": -0.75, "spread": "0.34 eV (32%)"}, "reaction_energy_eV": {"r²SCAN+rVV10": -2.22, "rev-vdW-DF2": -1.78, "optB88-vdW": -1.71, "spread": "0.51 eV (23%)"}, "vibrations": "estimated", "log10_prefactor_per_second_at_250_C": 11.0, "notes_on_the_results": {"doubts": ["Its saddle wasn't followed down to the reactants and the products."]}}, "log10_rate_of_the_fastest_reaction_per_site_per_second": {"r²SCAN+rVV10": [4.1, 4.1, 4.0], "rev-vdW-DF2": [4.1, 3.5, 2.4], "optB88-vdW": [4.1, 3.8, 2.7], "spread": [0.0, 0.6, 1.6]}}}, "comparison": {"about": "These are calculated steps on ideal slabs, and no forecast of whether or where a film grows, even where the methods agree. A rule that we built on such steps called 22 of 50 published cases of selective deposition rightly (44%), where always saying “no selectivity” gets 25. What follows comes from the same states as the rates above. The precursor's uptake is how often an empty site gains it for at least a second. Where the bound molecule stays that long, every collision is assumed to count, less any that a calculated saddle before that state turns back. Otherwise it's the collisions times the chance of its likeliest reaction that leaves its central atom there. It has a range where a product can fall back or carry that atom off, or where the whole molecule, if it ignored its neighbours, would fill most sites but leaves within a second, as the further step that uses that state up takes a second or no time. Where r²SCAN+rVV10 has a by-product leave within that second, its calculated exit is the further step, and gives no range. By our own criterion the inhibitor stays where a lone molecule takes the layer's form within 100 s at 100 Pa, and then can't return to the gas within a second. A form that loses an H to a metal, or an acidic one to a bare metallic nitride's N or a metal's adsorbed O (whose hop to the metal is assumed), stays instead unless it's over 0.2 eV uphill in free energy, with that H adsorbed or gone as H₂ at 0.1 Pa, and always where we lack the H's energy. The layer is then taken to be complete, unless heat removes one of its molecules, or takes one over the top of a scission on a metal (other than a β hydrogen's), within a second, which may only thin it, and the precursor then has no rate. Nor has it where a form that wouldn't last crosses such a top, or loses one of two fragments other than H, sooner than it returns to the gas. Otherwise, where no form stays the surface is taken to be clean, though a few molecules may still break there, and where only another form does, whose layer wasn't calculated, the precursor has no rate. A layer is full by our own cut-off on what a further molecule gains, and a missing molecule's site is as it was before the inhibitor came. Further bonds, cross-links and reactions of a molecule's leftover ligands are left out, and only a few sorts of loss were searched. A form that has given off a by-product is assumed not to return, though on a hydroxylated oxide it might, by taking a neighbouring OH's proton.", "the_inhibitor's_fate": {"W(110)": {"note": "These leave out its decomposition, which has no calculated rate.", "r²SCAN+rVV10": ["stays unless it decomposes", "stays unless it decomposes", "stays unless it decomposes"], "rev-vdW-DF2": ["stays unless it decomposes", "stays unless it decomposes", "stays unless it decomposes"], "optB88-vdW": ["stays unless it decomposes", "stays unless it decomposes", "stays unless it decomposes"]}, "Si₃N₄": {"r²SCAN+rVV10": ["reacts too slowly to stay", "reacts too slowly to stay", "reacts too slowly to stay"], "rev-vdW-DF2": ["reacts too slowly to stay", "reacts too slowly to stay", "reacts too slowly to stay"], "optB88-vdW": ["reacts too slowly to stay", "reacts too slowly to stay", "reacts too slowly to stay"], "HSE06-D3(BJ)": ["reacts too slowly to stay", "reacts too slowly to stay", "reacts too slowly to stay"], "ωB97M-V": ["reacts too slowly to stay", "reacts too slowly to stay", "reacts too slowly to stay"]}}, "log10_of_the_precursor's_uptake_on_W(110)_over_that_on_Si₃N₄": {"without the inhibitor": {"r²SCAN+rVV10": [2.6, 3.7, 4.4], "rev-vdW-DF2": [4.7, 5.4, 5.8], "optB88-vdW": [1.1, 2.4, 3.3], "spread": [3.6, 3.0, 2.5]}}, "at_250_C": {"the inhibitor": "By r²SCAN+rVV10, on W(110) the inhibitor stays unless it decomposes, and on Si₃N₄ it reacts too slowly to stay. On W(110) no rate is given for the layer's loss by heat.", "without the inhibitor": "By r²SCAN+rVV10, on W(110) the precursor binds by 4.5 eV and stays, and is assumed to be taken up at every collision, which is an upper limit, as any barrier on its way in is left out. On W(110) its bound state already has a bond far longer than in the gas, and so is partly reacted. On Si₃N₄ the precursor is taken up by reacting (N–H* + HfCp(NMe₂)₃ → N–Hf(C₅H₅)(NMe₂)₂* + HNMe₂), at about 10^0 s⁻¹. On Si₃N₄ a reaction whose path wasn't found could be faster. Its calculated uptake is at least tenfold faster on W(110) by all 3 methods. It's over 1 s⁻¹ on both by r²SCAN+rVV10 and optB88-vdW."}}, "run_times": {"about": "Measured hours of all the calculations that this pair draws on, most of which other records share. A card is a GPU.", "programs": ["dft", "dft", "PET-MAD-S 1.6.0", "simple-dftd3 1.7"], "r²SCAN+rVV10": {"core_hours": 1352.1, "card_hours": 0.26}, "rev-vdW-DF2": {"core_hours": 155.04}, "optB88-vdW": {"core_hours": 171.83}, "HSE06-D3(BJ)": {"core_hours": 1.21, "card_hours": 0.1}, "ωB97M-V": {"core_hours": 2.48, "card_hours": 0.18}, "searches, and other runs": {"core_hours": 474.29, "card_hours": 0.24}}}